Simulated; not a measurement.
{"formula": "Rb4InNp3S8", "space_group": "R-3m", "property": "relaxed structure and formation energy", "method": {"name": "r²SCAN+rVV10", "program": "dft", "known_error": "On compounds of Pa to Cm in our tests, with or without rVV10, it missed over 50 measured formation enthalpies by 0.07 to 0.08 eV per atom and 147 volumes by 2.2% on average."}, "notes": ["A learned potential took the relaxation's first steps, and DFT finished it. No distortion of lower symmetry was looked for, except any that an order of spins or orbitals brings, so the crystal may be unstable against one.", "The values with spin–orbit coupling rest on a further run, with no atom moved and the spins started along c. All the others leave it out. With Pa to Cm we haven't tested the coupling's effect on the formation energy against measurement, and it can differ much between functionals and between programs.", "The hull is built from a list of measured and predicted phases of these elements, in the same method. Most of those were relaxed by a learned potential and then loosely by DFT, which in a few left the potential's cell as it was.", "In our tests the cohesive energies of Th to Cm missed by up to 1 eV per atom.", "The states at the Fermi level are averaged over about 0.1 eV.", "A label such as Rb1 counts that element's sites, in the structure's order.", "The formation energy is relative to bcc Rb, fcc In, α-Np and orthorhombic S₈.", "Our list of phases has no other structure of this formula, so none was compared.", "A partly filled 5f shell has several states in r²SCAN, and a calculation can end in one that is up to 0.1 eV per atom above the lowest, with another gap and another ranking of the magnetic orders.", "The moments on neptunium are the spins alone, without the orbital moment, which opposes the spin and is usually as large or larger. The real moments on neptunium, and their order, may be quite different, or they may vanish.", "Neptunium has no stable isotope, so this crystal is radioactive.", "r²SCAN puts the filled 5f levels of neptunium too high and the empty ones too low, which can close a gap, and then makes its magnetic order unreliable.", "r²SCAN+rVV10 can give a metal moments that are too large, or that the real one lacks, and can choose the wrong order."], "caution": "Some of these results are doubtful; see the notes after them.", "values": {"formation_energy_eV_per_atom": -1.696, "energy_above_hull_meV_per_atom": 40, "cohesive_energy_eV_per_atom": 4.53, "band_gap_eV": 0.0, "states_at_fermi_level_per_eV_per_atom": 0.16, "unenhanced_sommerfeld_coefficient_mJ_per_K2_per_mol_of_atoms": 0.38, "density_g_per_cm3": 5.29, "volume_Å3_per_atom": 27.92, "magnetic_order": "ferromagnetic", "kind_of_order_is_decided_in_this_method": false, "net_moment_μB_per_formula_unit": 11.94, "formation_energy_with_spin_orbit_eV_per_atom": -1.658, "band_gap_with_spin_orbit_eV": 0.0, "states_at_fermi_level_with_spin_orbit_per_eV_per_atom": 0.23, "dimensions_of_bonding": 3, "is_polar": false, "nearest_neighbours_Å": {"In–S": 2.73, "Np–S": 2.81, "Rb–S": 3.3}, "neighbours": {"Rb1": "6 S at 3.38 Å [RbS₆ octahedron, angles 78 to 102°]", "Rb2": "6 S (4 at 3.30 and 2 at 3.31 Å) [RbS₆ octahedron, angles 74 to 106°]", "In": "6 S at 2.73 Å [InS₆ octahedron, angles 86 to 94°]", "Np": "6 S (2 at 2.81 and 4 at 2.83 Å) [NpS₆ octahedron, angles 82 to 98°]", "S1": "3 Np at 2.81 Å and 3 Rb at 3.31 Å", "S2": "1 In at 2.73 Å, 2 Np at 2.83 Å and 3 Rb (2 at 3.30 and 1 at 3.38 Å)"}, "lowest_mixture_of_other_formulas": [{"formula": "RbNpS2", "space_group": "R-3m", "share_of_atoms": 0.75, "formation_energy_eV_per_atom": -1.922, "structure_is_from": "Alexandria"}, {"formula": "RbInS2", "space_group": "C2/c", "share_of_atoms": 0.25, "formation_energy_eV_per_atom": -1.177, "structure_is_from": "the Materials Project"}], "energy_above_that_mixture_meV_per_atom": 40}, "structure": {"cell": {"a": 8.255, "c": 22.707}, "sites": [["Rb", "3a", 0, 0, 0], ["Rb", "9e", 0.5, 0, 0], ["In", "3b", 0, 0, 0.5], ["Np", "9d", 0.5, 0, 0.5], ["S", "6c", 0, 0, 0.2323], ["S", "18h", 0.172, 0.828, 0.1023]], "relaxed_in": "r²SCAN+rVV10", "before_relaxation": {"source": "a calculated one from the Alexandria database", "space_group": "R-3m", "cell": {"a": 8.329, "c": 22.761}, "sites": [["Rb", "3a", 0, 0, 0], ["Rb", "9e", 0.5, 0, 0], ["In", "3b", 0, 0, 0.5], ["Np", "9d", 0.5, 0, 0.5], ["S", "6c", 0, 0, 0.2299], ["S", "18h", 0.1611, 0.8389, 0.104]]}}, "notes_on_the_results": {"notes": ["Another state ties with parallel spins, which are shown by convention.", "Through its 6 S, In shares edges with 6 Np. Through its 6 S, Np shares edges with 2 In and 4 Np. That count leaves out Rb.", "The magnetic order is undecided, since the lowest states are too close to rank with confidence."]}, "run_times": {"relaxation_and_ground_state": ["The learned potential PET-OMat, first guess at the structure, which DFT may not use (16 atoms): 11 s on 4 vCPUs (Intel Xeon).", "r²SCAN+rVV10 single point (16 atoms, 25 k-points, spin-polarised): 7.6 min on 4 vCPUs (Intel Xeon).", "r²SCAN+rVV10 single point, 12 runs (spin-polarised): from 46 s (16 atoms, 100 k-points, light settings) to 24 min (64 atoms, 128 k-points) on 16 vCPUs, summing to 64 min.", "r²SCAN+rVV10 single point (32 atoms, 256 k-points, spin-polarised): 16 min on 32 vCPUs (Intel Xeon).", "r²SCAN+rVV10 relaxation, with its SCF unconverged (16 atoms, 108 k-points, spin-polarised, 1 step): 6.1 min on 16 vCPUs (Intel Xeon).", "r²SCAN+rVV10 relaxation, 3 runs (spin-polarised): from 8.1 min (64 atoms, 25 k-points, 2 steps) to 17 min (16 atoms, 108 k-points, 7 steps) on 16 vCPUs, summing to 34 min.", "r²SCAN+rVV10 single point with band energies, 2 runs (16 atoms, 8×8×8 k-mesh, spin-polarised): 4.9 min (bands at 3 k-points) and 15 min (bands at 65 k-points) on 16 vCPUs.", "r²SCAN+rVV10 single point with density of states (16 atoms, 50 k-points, 400-point k-mesh for the density of states, spin-polarised): 95 s on 16 vCPUs (Intel Xeon).", "r²SCAN+rVV10+SOC single point with density of states (16 atoms, 50 k-points, 400-point k-mesh for the density of states): 5.1 min on 16 vCPUs (Intel Xeon).", "Together these used 44 vCPU-hours."]}}